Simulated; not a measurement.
{"formula": "LaMn2Al2C", "space_group": "P4/mmm", "property": "altermagnetism and spin splitting", "method": {"name": "r²SCAN", "program": "dft", "known_error": "Its classing of a given order agreed with a second analysis for all 137 antiferromagnets in our tests, so it is as sure as the calculated order and structure."}, "notes": ["These values belong to the calculated collinear order, which may well not be the real one, and another order would have others.", "In the calculated order, spins are parallel out to 4.11 Å, and opposed in 1/3 of the Mn–Mn pairs at 5.82 Å and in half at 6.50 Å. The real crystal's pattern can be another.", "The remaining notes are on the crystal's structure and ground state.", "r²SCAN can give a metal moments that are too large, or that the real one lacks, and can choose the wrong order."], "structure": {"cell": {"a": 4.114, "c": 5.818}, "sites": [["La", "1a", 0, 0, 0], ["Mn", "2e", 0, 0.5, 0.5], ["Al", "2h", 0.5, 0.5, 0.2294], ["C", "1b", 0, 0, 0.5]], "relaxed_in": "r²SCAN", "starting_structure": "a calculated one from the Alexandria database"}, "values": {"is_altermagnet": false, "largest_spin_moment_within_a_sphere_μB": 2.76, "best_other_order_less_best_altermagnet_meV_per_magnetic_atom": -152}, "ground_state": {"method": "r²SCAN", "program": "dft", "energy_above_hull_meV_per_atom": 97, "magnetic_order": "antiferromagnetic"}, "notes_on_the_results": {"notes": ["It isn't an altermagnet, since a translation takes one spin's atoms to the other's, which makes the two spins' bands the same at every k-point. Of the orders that were searched, the best altermagnet lies 152 meV per Mn higher. That compares the best order of each sort on the structure and k-points of the search's rougher runs, and so leaves out what each gains by relaxing."]}}